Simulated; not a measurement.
{"material": "P6/mmm LaGa₂(10-11) on P6₃/mmc Ti₂AlC(0001)", "family": "joints between two conductors", "design": {"substrate": "Ti2AlC", "film": "LaGa2", "fit": 1}, "method": "One abrupt interface between two stoichiometric slabs in vacuum, at 0 K, with the film strained to the substrate. Indices are on the axes of each space group's standard setting. Each crystal was relaxed beforehand in r²SCAN+rVV10 in VASP. The learned potential PET-MAD ranked its faces and endings, and with D3 chose the arrangement, and but for magnetic metals and some other magnets set the film's thinning and inner displacements and each slab's far face, which DFT holds as they are. r²SCAN+rVV10 in our DFT code (PAW, 480 eV, dipole correction) relaxed up to 6 Å on each side of the interface, and the same atoms of each slab alone, for up to three pairs of endings. The values are those of the pair with the highest work of separation less the cost of its two cuts, which is the potential's less what the bare slabs gain in DFT.", "check_against_measurements": {"summary": "The works were compared with published values for 30 pairs. The 6 pairs of solid elements, whose values rest on estimated surface energies, were 0.27 J/m² off (root mean square), but the 24 of a metal on a carbide, nitride or boride, mostly measured as liquid drops and then raised by 28% (the median by which the solid metals' calculated surface energies exceed their liquids' measured surface tensions), were 1.3 J/m² too high on average, and their differences hardly beat predicting none (1.15 against 1.26 J/m²). The work functions of 41 faces, nearly all of elements, were 0.31 eV off, and 0.11 eV too low on average. Works between other compounds, and the distance, are unchecked. About a fifth of the library was added after this comparison: most of its magnets, ordered alloys and semimetals, every crystal of over 24 atoms, and those with Pr, Nd or a noble gas.", "properties": {"work of separation": {"bar": "missed, with an error in a change of 1.18 J/m², against a bar of 0.45 and 1.44 for predicting no change", "least_change_taken_as_resolved": "1.45 J/m²"}, "contact potential": {"bar": "missed, with an error in a change of 0.41 eV, against a bar of 0.30 and 0.82 for predicting no change", "least_change_taken_as_resolved": "0.45 eV"}}}, "warnings": ["Nothing tests how far the two crystals would react in time, or whether this interface could be grown. Other faces, endings or oxygen contents can give very different values."], "substrate": {"formula": "Ti2AlC", "space_group": "P6_3/mmc", "lattice_lengths_A": [3.052, 3.052, 13.682], "face": "(0001)", "cells_in_the_ending": 1, "outer_planes_before_relaxing": "Ti, C at 1.1 Å, Ti at 2.3 Å", "on_the_relaxed_bare_face": "each element's outermost atom lies at a depth of 0.0 Å for Ti, 1.1 Å for C and 4.6 Å for Al", "bare_work_function_eV": 4.82}, "film": {"formula": "LaGa2", "space_group": "P6/mmm", "lattice_lengths_A": [4.283, 4.283, 4.457], "face": "(10-11)", "cells_in_the_ending": 1, "outer_planes_before_relaxing": "Ga, La at 0.5 Å, Ga at 1.0 Å, Ga at 2.9 Å", "on_the_relaxed_bare_face": "each element's outermost atom lies at a depth of 0.0 Å for Ga and 0.2 Å for La", "note": "The lattice lengths are the unstrained crystal's, and the bare levels the strained film's.", "bare_work_function_eV": 3.69}, "fit": "4 cells of LaGa₂(10-11) on 12 of Ti₂AlC(0001), with [2-1-1-3] along [11-20], in 96.8 Å² and 156 atoms; the film is strained by −0.5% and −2.0% in the plane and +1.0% along its normal", "values": {"work_of_separation_J_per_m2": 2.9, "shortest_distance_across_A": 2.57, "contact_potential_eV": -1.13}, "standard_errors": {}, "definitions": {"work_of_separation_J_per_m2": "The energy to part the interface into two relaxed slabs, with the film still strained.", "shortest_distance_across_A": "The shortest distance between an atom of the substrate and one of the film.", "contact_potential_eV": "The film's work function less the substrate's, on the bare faces that join."}, "search": ["the learned potential PET-MAD, with D3's dispersion, relaxed 32 placings of 2 pairs of endings, and has a work of separation of 3.26 J/m² for this one", "Ti₂AlC ends, before relaxing and in one cell of its face, in Ti, C at 1.1 Å, Ti at 2.3 Å", "LaGa₂ ends, before relaxing and in one cell of its face, in Ga, La at 0.5 Å, Ga at 1.0 Å, Ga at 2.9 Å"], "other_endings": ["in the same DFT with Ti₂AlC ending in Al, Ti at 2.3 Å, which ranks 1.08 J/m² behind: contact potential −0.58 eV and work of separation 1.84 J/m², with a bare work function of 4.27 eV for Ti₂AlC and Ga–Al nearest across (its joined cell's furthest atom, of Al, moved 0.43 Å)"], "bonding": "shortest distance across 2.57 Å (Ga–Ti, the film's atom first); contacts within 1.17 times their covalent radii and 0.7 Å of both atoms' shortest: Ga–Ti 21.7 per nm² at 2.57–3.24 Å, La–Ti 6.2 per nm² at 2.89–3.46 Å", "structure": {"cell_A": [[-6.104, 0.0, 0.0], [0.0, -15.859, 0.0], [0.0, 0.0, 40.32]], "symbols": "Al Ti C Ti Al Ti C Ti Al Ti C Ti Al Ti C Ti Al Ti C Ti Al Ti C Ti Al Ti C Ti Al Ti C Ti Al Ti C Ti Al Ti C Ti Al Ti C Ti Al Ti C Ti Al Ti C Ti Al Ti C Ti Al Ti C Ti Al Ti C Ti Al Ti C Ti Al Ti C Ti Al Ti C Ti Al Ti C Ti Al Ti C Ti Al Ti C Ti Al Ti C Ti Al Ti C Ti Ga La Ga Ga La Ga Ga La Ga Ga La Ga Ga La Ga Ga La Ga Ga La Ga Ga La Ga Ga La Ga Ga La Ga Ga La Ga Ga La Ga Ga La Ga Ga La Ga Ga La Ga Ga La Ga Ga La Ga Ga La Ga Ga La Ga Ga La Ga", "substrate_atoms": 96, "positions_from_the_learned_potential_A": [[-4.57, -11.46, 7.36], [-3.05, -12.33, 9.59], [-4.58, -13.22, 10.76], [-4.58, -11.45, 11.9], [-3.05, -12.33, 14.15], [-4.54, -11.46, 16.38], [-4.55, -13.23, 17.56], [-2.99, -12.35, 18.59], [-1.52, -11.46, 7.36], [-6.1, -12.33, 9.59], [-1.52, -13.22, 10.76], [-1.52, -11.45, 11.9], [-0.0, -12.33, 14.15], [-1.49, -11.45, 16.37], [-1.5, -13.22, 17.49], [-6.06, -12.32, 18.63], [-3.05, -8.81, 7.36], [-1.52, -9.69, 9.59], [-3.05, -10.57, 10.76], [-3.05, -8.81, 11.9], [-1.53, -9.69, 14.15], [-3.04, -8.8, 16.42], [-3.01, -10.58, 17.53], [-1.45, -9.71, 18.66], [-4.57, -6.17, 7.36], [-3.05, -7.05, 9.59], [-4.58, -7.93, 10.76], [-4.58, -6.17, 11.9], [-3.05, -7.05, 14.15], [-4.59, -6.19, 16.43], [-4.56, -7.94, 17.62], [-3.04, -7.08, 18.73], [-6.1, -8.81, 7.36], [-4.58, -9.69, 9.59], [-6.1, -10.57, 10.76], [-6.1, -8.81, 11.9], [-4.58, -9.69, 14.15], [-6.07, -8.79, 16.43], [-6.06, -10.57, 17.51], [-4.52, -9.75, 18.73], [-1.52, -6.17, 7.36], [-6.1, -7.05, 9.59], [-1.52, -7.93, 10.76], [-1.52, -6.17, 11.9], [-6.1, -7.05, 14.15], [-1.53, -6.18, 16.43], [-1.5, -7.93, 17.58], [-6.1, -7.01, 18.74], [-3.05, -3.53, 7.36], [-1.52, -4.41, 9.59], [-3.05, -5.29, 10.76], [-3.05, -3.52, 11.9], [-1.53, -4.41, 14.15], [-3.08, -3.54, 16.39], [-3.08, -5.3, 17.56], [-1.6, -4.4, 18.71], [-4.57, -0.88, 7.36], [-3.05, -1.76, 9.59], [-4.58, -2.64, 10.76], [-4.58, -0.88, 11.9], [-3.05, -1.76, 14.15], [-4.59, -0.87, 16.4], [-4.61, -2.64, 17.52], [-3.1, -1.76, 18.68], [-6.1, -3.53, 7.36], [-4.58, -4.41, 9.59], [-6.1, -5.29, 10.76], [-6.1, -3.52, 11.9], [-4.58, -4.41, 14.15], [-0.03, -3.54, 16.4], [-0.02, -5.29, 17.59], [-4.6, -4.38, 18.67], [-1.52, -0.88, 7.36], [-6.1, -1.76, 9.59], [-1.52, -2.64, 10.76], [-1.52, -0.88, 11.9], [-0.0, -1.76, 14.15], [-1.55, -0.88, 16.4], [-1.58, -2.66, 17.53], [-0.06, -1.78, 18.62], [-3.05, -14.1, 7.36], [-1.52, -14.98, 9.59], [-3.05, -0.0, 10.76], [-3.05, -14.1, 11.9], [-1.53, -14.98, 14.15], [-3.06, -14.12, 16.4], [-3.08, -15.85, 17.58], [-1.54, -14.94, 18.65], [-6.1, -14.1, 7.36], [-4.58, -14.98, 9.59], [-6.1, -0.0, 10.76], [-6.1, -14.1, 11.9], [-4.58, -14.98, 14.15], [-6.07, -14.11, 16.39], [-0.01, -15.85, 17.57], [-4.61, -14.99, 18.81], [-3.5, -7.64, 32.96], [-0.7, -8.85, 32.71], [-3.71, -9.99, 32.2], [-0.87, -6.66, 30.46], [-3.84, -7.77, 29.75], [-0.72, -8.87, 29.35], [-2.25, -9.44, 27.48], [-0.71, -6.61, 27.0], [-3.74, -7.74, 26.52], [-5.24, -8.3, 24.64], [-2.17, -9.41, 24.16], [-0.76, -6.61, 23.72], [-1.76, -6.92, 21.25], [-5.14, -8.22, 21.6], [-2.5, -9.38, 21.01], [-5.03, -3.67, 32.96], [-2.22, -4.89, 32.71], [-5.24, -6.02, 32.2], [-2.4, -2.69, 30.46], [-5.36, -3.8, 29.75], [-2.24, -4.9, 29.35], [-3.78, -5.48, 27.48], [-2.24, -2.64, 27.0], [-5.27, -3.77, 26.52], [-0.62, -4.3, 24.62], [-3.65, -5.45, 24.14], [-2.29, -2.7, 23.67], [-3.2, -3.15, 21.12], [-0.28, -4.14, 21.58], [-3.81, -5.59, 20.9], [-0.45, -15.57, 32.96], [-3.75, -0.92, 32.71], [-0.66, -2.06, 32.2], [-3.92, -14.59, 30.46], [-0.79, -15.7, 29.75], [-3.77, -0.94, 29.35], [-5.3, -1.51, 27.48], [-3.76, -14.54, 27.0], [-0.69, -15.67, 26.52], [-2.14, -0.38, 24.62], [-5.17, -1.47, 24.17], [-3.76, -14.54, 23.87], [-4.87, -14.96, 21.73], [-1.9, -0.33, 21.53], [-4.97, -1.36, 20.84], [-1.98, -11.6, 32.96], [-5.27, -12.82, 32.71], [-2.18, -13.95, 32.2], [-5.45, -10.62, 30.46], [-2.31, -11.73, 29.75], [-5.3, -12.83, 29.35], [-0.73, -13.41, 27.48], [-5.29, -10.57, 27.0], [-2.22, -11.7, 26.52], [-3.65, -12.2, 24.57], [-0.61, -13.38, 24.14], [-5.38, -10.61, 23.66], [-0.32, -10.96, 21.04], [-3.49, -12.22, 21.45], [-0.63, -13.52, 20.88]], "relaxed_positions_A": [[-4.57, -11.46, 7.36], [-3.05, -12.33, 9.59], [-4.58, -13.22, 10.76], [-4.58, -11.45, 11.9], [-3.05, -12.33, 14.15], [-4.54, -11.45, 16.39], [-4.56, -13.23, 17.57], [-3.01, -12.37, 18.63], [-1.52, -11.46, 7.36], [-6.1, -12.33, 9.59], [-1.52, -13.22, 10.76], [-1.52, -11.45, 11.9], [0.0, -12.33, 14.15], [-1.5, -11.45, 16.38], [-1.5, -13.22, 17.52], [-6.06, -12.31, 18.65], [-3.05, -8.81, 7.36], [-1.52, -9.69, 9.59], [-3.05, -10.57, 10.76], [-3.05, -8.81, 11.9], [-1.53, -9.69, 14.15], [-3.04, -8.8, 16.44], [-3.01, -10.58, 17.57], [-1.45, -9.72, 18.68], [-4.57, -6.17, 7.36], [-3.05, -7.05, 9.59], [-4.58, -7.93, 10.76], [-4.58, -6.17, 11.9], [-3.05, -7.05, 14.15], [-4.59, -6.18, 16.45], [-4.57, -7.94, 17.62], [-3.04, -7.07, 18.75], [-6.1, -8.81, 7.36], [-4.58, -9.69, 9.59], [-6.1, -10.57, 10.76], [-6.1, -8.81, 11.9], [-4.58, -9.69, 14.15], [-6.07, -8.79, 16.43], [-6.06, -10.57, 17.52], [-4.54, -9.74, 18.73], [-1.52, -6.17, 7.36], [-6.1, -7.05, 9.59], [-1.52, -7.93, 10.76], [-1.52, -6.17, 11.9], [-6.1, -7.05, 14.15], [-1.54, -6.17, 16.45], [-1.51, -7.94, 17.6], [-6.11, -7.03, 18.75], [-3.05, -3.53, 7.36], [-1.52, -4.41, 9.59], [-3.05, -5.29, 10.76], [-3.05, -3.52, 11.9], [-1.53, -4.41, 14.15], [-3.09, -3.54, 16.42], [-3.08, -5.3, 17.58], [-1.61, -4.39, 18.75], [-4.57, -0.88, 7.36], [-3.05, -1.76, 9.59], [-4.58, -2.64, 10.76], [-4.58, -0.88, 11.9], [-3.05, -1.76, 14.15], [-4.6, -0.87, 16.43], [-4.62, -2.63, 17.55], [-3.11, -1.76, 18.72], [-6.1, -3.53, 7.36], [-4.58, -4.41, 9.59], [-6.1, -5.29, 10.76], [-6.1, -3.52, 11.9], [-4.58, -4.41, 14.15], [-0.04, -3.54, 16.42], [-0.03, -5.29, 17.61], [-4.62, -4.39, 18.7], [-1.52, -0.88, 7.36], [-6.1, -1.76, 9.59], [-1.52, -2.64, 10.76], [-1.52, -0.88, 11.9], [0.0, -1.76, 14.15], [-1.56, -0.88, 16.41], [-1.58, -2.66, 17.56], [-0.08, -1.78, 18.66], [-3.05, -14.1, 7.36], [-1.52, -14.98, 9.59], [-3.05, -0.0, 10.76], [-3.05, -14.1, 11.9], [-1.53, -14.98, 14.15], [-3.07, -14.12, 16.41], [-3.08, -15.86, 17.6], [-1.53, -14.94, 18.67], [-6.1, -14.1, 7.36], [-4.58, -14.98, 9.59], [-6.1, -0.0, 10.76], [-6.1, -14.1, 11.9], [-4.58, -14.98, 14.15], [-6.08, -14.11, 16.41], [-0.02, -15.86, 17.58], [-4.61, -14.99, 18.82], [-3.49, -7.61, 33.06], [-0.68, -8.82, 32.81], [-3.7, -9.95, 32.3], [-0.86, -6.62, 30.55], [-3.82, -7.74, 29.84], [-0.71, -8.84, 29.45], [-2.24, -9.41, 27.58], [-0.7, -6.57, 27.09], [-3.73, -7.7, 26.61], [-5.22, -8.26, 24.74], [-2.11, -9.37, 24.19], [-0.65, -6.52, 23.76], [-1.75, -6.86, 21.36], [-5.09, -8.1, 21.64], [-2.45, -9.26, 21.02], [-5.02, -3.64, 33.06], [-2.21, -4.85, 32.81], [-5.22, -5.99, 32.3], [-2.38, -2.66, 30.55], [-5.35, -3.77, 29.84], [-2.23, -4.87, 29.45], [-3.77, -5.45, 27.58], [-2.22, -2.61, 27.09], [-5.26, -3.74, 26.61], [-0.63, -4.26, 24.75], [-3.6, -5.39, 24.17], [-2.19, -2.61, 23.73], [-3.18, -3.08, 21.19], [-0.24, -4.05, 21.67], [-3.72, -5.49, 20.91], [-0.44, -15.54, 33.06], [-3.74, -0.89, 32.81], [-0.64, -2.02, 32.3], [-3.91, -14.55, 30.55], [-0.77, -15.67, 29.84], [-3.76, -0.91, 29.45], [-5.29, -1.48, 27.58], [-3.75, -14.5, 27.09], [-0.68, -15.63, 26.61], [-2.1, -0.33, 24.72], [-5.15, -1.43, 24.2], [-3.62, -14.45, 23.89], [-4.89, -14.94, 21.91], [-1.84, -0.26, 21.57], [-4.9, -1.26, 20.83], [-1.96, -11.57, 33.06], [-5.26, -12.78, 32.81], [-2.17, -13.92, 32.3], [-5.44, -10.59, 30.55], [-2.3, -11.7, 29.84], [-5.28, -12.8, 29.45], [-0.71, -13.38, 27.58], [-5.28, -10.54, 27.09], [-2.2, -11.67, 26.61], [-3.64, -12.15, 24.68], [-0.55, -13.32, 24.17], [-5.22, -10.52, 23.66], [-0.25, -10.89, 21.03], [-3.38, -12.17, 21.49], [-0.5, -13.49, 20.89]], "largest_force_eV_per_A": 0.048}, "run_times": ["structure search with the learned potential PET-MAD and D3 (156 atoms): 162 s on 16 vCPUs (AMD EPYC).", "r²SCAN+rVV10 relaxation of a slab in our DFT code, 5 runs (60 to 156 atoms): 179 to 1,576 s each on 16 vCPUs (Intel Xeon).", "r²SCAN+rVV10 single point of a slab in our DFT code, 5 runs (60 to 156 atoms): 100 to 562 s each on 16 vCPUs (Intel Xeon)."]}